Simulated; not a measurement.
{"formula": "InAl2N3", "space_group": "Cmc2_1", "property": "electric field gradients and quadrupole couplings", "method": {"name": "r²SCAN", "program": "dft", "known_error": "In our tests on 74 crystals, 83 quadrupole couplings of various elements lay typically 10% from the measured ones, and within 25% four times in five, though small ones can be far off."}, "notes": ["The gradients are for atoms at rest. Vzz is the tensor's principal value of largest size. A coupling is the size of eQVzz/h, for the isotope's tabulated quadrupole moment Q (Stone, IAEA, INDC(NDS)-0833, 2021). A site's number counts its element's sites in the structure's order.", "Spin–orbit coupling is left out, which can move the gradients at and beside In. In our tests it moved some heavy elements' by next to nothing, and Bi's in Bi₂Se₃ by over half.", "The remaining notes are on the crystal's structure and ground state.", "The gap in r²SCAN is typically 20 to 30% too narrow, by our tests."], "structure": {"cell": {"a": 9.76, "b": 5.612, "c": 5.199}, "sites": [["In", "4a", 0, 0.178, 0], ["Al", "8b", 0.1717, 0.3368, 0.4945], ["N", "4a", 0, 0.2014, 0.5799], ["N", "8b", 0.185, 0.3514, 0.13]], "relaxed_in": "r²SCAN", "starting_structure": "a calculated one from the Materials Project"}, "values": {"sites": {"In": {"Vzz_1e21_V_per_m2": 3.92, "asymmetry": 0.35, "isotope": "115In", "quadrupole_coupling_size_MHz": 73.2, "highest_NQR_line_MHz": 12.1}, "Al": {"Vzz_1e21_V_per_m2": 0.28, "asymmetry": 0.41, "Vzz_axis": "at 51° to its shortest bond (to N)", "isotope": "27Al", "quadrupole_coupling_size_MHz": 1.0, "highest_NQR_line_MHz": 0.291}, "N1": {"Vzz_1e21_V_per_m2": -2.5, "asymmetry": 0.47, "isotope": "14N", "quadrupole_coupling_size_MHz": 1.24, "highest_NQR_line_MHz": 1.07}, "N2": {"Vzz_1e21_V_per_m2": 2.71, "asymmetry": 0.03, "isotope": "14N", "quadrupole_coupling_size_MHz": 1.34, "highest_NQR_line_MHz": 1.02}}}, "ground_state": {"method": "r²SCAN", "program": "dft", "energy_above_hull_meV_per_atom": 8, "magnetic_order": "none"}, "notes_on_the_results": {"notes": ["By Löwdin's projections, Al's p orbital along the axis of Vzz holds 0.45 electrons, and the two across it 0.45 each on average. These counts move charge from anions to cations, so they compare only between sites with like neighbours, and to about 0.03 electron. In our tests an imbalance of under 0.2 electron followed the gradient poorly."]}, "run_times": {"this_property": ["r²SCAN single point with electric field gradients (12 atoms, 256 k-points): 11 s on 4 vCPUs (AMD EPYC).", "r²SCAN single point (12 atoms, 256 k-points): 13 s on 4 vCPUs (AMD EPYC).", "Together these used 96 vCPU-seconds."]}}